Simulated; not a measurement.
{"formula": "Ba8Pt3S", "space_group": "R-3m", "property": "electric field gradients and quadrupole couplings", "method": {"name": "r²SCAN+rVV10", "program": "dft", "known_error": "In our tests on 74 crystals, 83 quadrupole couplings of various elements lay typically 10% from the measured ones, and within 25% four times in five, though small ones can be far off."}, "notes": ["Spin–orbit coupling is left out, which can move the gradients at and beside Pt. In our tests it moved some heavy elements' by next to nothing, and Bi's in Bi₂Se₃ by over half."], "caution": "Some of these results are doubtful; see the notes after them.", "values": {"sites": null}, "structure": {"cell": {"a": 9.128, "c": 22.541}, "sites": [["Ba", "6c", 0, 0, 0.2428], ["Ba", "18h", 0.165, 0.835, 0.0921], ["Pt", "9d", 0.5, 0, 0.5], ["S", "3b", 0, 0, 0.5]], "relaxed_in": "r²SCAN+rVV10", "starting_structure": "a calculated one from the Alexandria database"}, "ground_state": {"method": "r²SCAN+rVV10", "program": "dft", "energy_above_hull_meV_per_atom": 46, "magnetic_order": "none"}, "notes_on_the_results": {"notes": ["The gradients are for atoms at rest. Vzz is the tensor's principal value of largest size, in 10²¹ V/m², and η its asymmetry. C_Q is the size of eQVzz/h, for ³³S, which has spin 3/2 and Q = −69.4 mb (Stone, IAEA, INDC(NDS)-0833, 2021). A site's number counts its element's sites in the structure's order. None is given as a value, since a gradient at S didn't settle.", "The gradient at S didn't settle, since its Vzz of about +0.37 changes by 0.15 on a coarser mesh of k-points.", "Vzz at other sites: Ba1 +0.33, Ba2 −5.99, Pt −3.44. Vzz at Ba1 is unsure, since it changes much with the k-points. Vzz at Pt is unsure, since it's what is left of large parts that cancel, on which our codes have disagreed.", "At another element's site that isn't called unsure, a coarser mesh of k-points may change the gradient by up to a quarter, or by 0.04 × 10²¹ V/m² where it is small."]}, "run_times": {"this_property": ["r²SCAN+rVV10 single point with electric field gradients, 2 runs (12 atoms): 17 s (7×7×7 k-mesh) and 17 s (6×6×6 k-mesh) on 16 vCPUs (AMD EPYC)."]}}